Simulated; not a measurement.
{"property": "binding of a point defect to a dislocation", "host": "GaN", "host_structure": "wurtzite", "dislocation": "perfect basal screw dislocation", "burgers_vector": "1/3⟨11-20⟩, 3.18 Å long", "line": "⟨11-20⟩", "form": "shuffle set, in the middle of a six-membered ring (rings as seen along the line)", "defect": "Ga vacancy", "series": ["Substitutes for Ga, and its vacancy, at the perfect basal screw dislocation (shuffle set) in GaN, by defect", "Ga vacancy at the dislocations of GaN, by dislocation"], "definition": "The defect's energy in the perfect crystal less that at its best place found at the core, each over the same cell without it, so that a positive value means attraction. The defect is defined by the atoms added and removed, and may take any shape. The main value has the Fermi level at the middle of each method's own gap, and on each side the charge that HSE06 makes stable there, among those found. The cores' own bands keep their filling.", "cell": "A periodic cell of 576 atoms, 12.7 Å long along the line, has two straight dislocations of opposite sign. Each lies 16 Å from the nearest other, and the cell was strained to cancel its mean stress, except along the line. They were begun undissociated, and the cell is too small for widely split partials. One dislocation takes the defect.", "method": "Plane-wave PAW DFT in our DFT code, at 0 K, with no vibrations or spin–orbit coupling. Every run has a cutoff of 330 eV (the middle of its fade, and below the program's default for many elements) and Gaussian smearing of 0.01 eV. r²SCAN relaxed the structures, at its own lattice. The values in HSE06 and a dielectric-dependent r²SCAN hybrid (18.4% exact exchange, which is 1/ε∞ in r²SCAN) are single points on those. Each supercell's energy follows our DFT code's search for lower electronic states, magnetic ones included. The reference is a perfect supercell of 576 atoms with the same length along the line. Forces are under 0.02 eV/Å, at the k-point (¼, ¼, ¼). Charged cells have Kumagai and Oba's correction, with r²SCAN's static permittivity (a mean of 9.9), and the two cells are aligned by the potential at the atoms farthest from the cores. A charge counts only where our own test finds its carriers bound to the defect, and not spread through the cell or along a core. A carrier that only a hybrid's own relaxation would trap is missed.", "search": "At the core the learned potential PET-MAD made 57 relaxations, from unlike sites and from random leaps. At each charge of the main search another learned potential relaxed 37 starts. In 224 more in all, a neighbour had filled the vacancy. DFT relaxed 56 structures: the lowest of those and some sites picked for their strain or bonding, and at other charges its own lowest and some with a bond opened. The perfect crystal was searched likewise, with 16 in DFT.", "known_errors": "This kind of calculation missed its small check against measurements. In Si, r²SCAN binds neutral O 44% and neutral B 90% more strongly than measured, and neutral Au 53% more weakly, though measurements average over sites. A weaker check of sites, mostly against images of nitride alloys, passed with 9 of 10: in eight cases in GaN, AlN and diamond (four from one experiment) r²SCAN puts the solute on the observed side of the core, as its size alone would, and in GaN it picks the dislocation that gathers more Al, but not the one that gathers more Mg. Binding energies in other hosts, and the charge levels, are unchecked. In 15 repeats, a cell with 1.8 times the atoms changed r²SCAN's binding by 0.025 eV (3%) on average, and by up to 0.08 eV (20%) for a charged dopant in GaAs. In 5, a longer line changed it by 0.016 eV (1%) on average. In 29 random cases, two searches from different seeds, one twice as wide and neither with exchanges of atoms, gave main values within 0.05 eV in 25. For a vacancy and an interstitial in SiC they differed by 0.6 and 0.7 eV (19 and 66%). In 6 cases the energy at some charge differed by over 0.1 eV, so the other charges and the levels are less sure. On 67 bindings in 14 semiconductors, r²SCAN in VASP differed by 0.024 eV (2%) on average, and at most by 0.18 eV (43%), for Cu in InP. That leaves out five in which VASP ended in another spin state, and those in which it gave no value. In 58 tests of r²SCAN, PBEsol and RPBE on small cells, these settings gave forces within 0.5% of those at 600 eV with the default cores.", "doubts": ["Some of these results are doubtful; see the notes after them."], "charge": {"at_the_core": 0, "in_the_perfect_crystal": -1}, "binding_energy_eV": {"r²SCAN": 2.99, "HSE06": 3.59, "dielectric-dependent r²SCAN hybrid": 3.49}, "agreement": "All find attraction. They span 0.60 eV, or 18% of their mean size.", "by_charge": {"+3": {"r²SCAN at the core": "2 N + 2 Ga at 2.05–2.52 Å from the defect's middle, 0.0 μB", "r²SCAN in the perfect crystal": "1 N + 3 Ga at 2.10–2.40 Å from the defect's middle, 0.0 μB", "binding_eV": {"r²SCAN": 4.56, "HSE06": 4.73}}, "+2": {"r²SCAN at the core": "3 N + 2 Ga at 2.09–2.61 Å from the defect's middle, 1.0 μB", "r²SCAN in the perfect crystal": "3 Ga + 1 N at 2.01–2.14 Å from the defect's middle, 1.0 μB, and metastable, as freeing carriers to a band gains 0.20 eV"}, "+1": {"r²SCAN at the core": "2 N + 1 Ga at 1.55–1.65 Å from the defect's middle, 0.0 μB", "r²SCAN in the perfect crystal": "4 N at 2.19–2.20 Å from the defect's middle, 0.0 μB", "binding_eV": {"r²SCAN": 4.06, "HSE06": 4.56}}, "0": {"r²SCAN at the core": "2 N + 1 Ga at 1.31–1.51 Å from the defect's middle, 1.0 μB", "r²SCAN in the perfect crystal": "4 N at 2.13–2.14 Å from the defect's middle, 3.0 μB", "binding_eV": {"r²SCAN": 3.19, "HSE06": 3.74}}, "−1": {"r²SCAN at the core": "1 Ga + 3 N at 0.70–2.16 Å from the defect's middle, 0.0 μB", "r²SCAN in the perfect crystal": "4 N at 2.08–2.17 Å from the defect's middle, 2.0 μB", "binding_eV": {"r²SCAN": 2.78, "HSE06": 3.22}}, "−2": {"r²SCAN at the core": "3 N at 1.88–2.32 Å from the defect's middle, 1.0 μB", "r²SCAN in the perfect crystal": "4 N at 2.12–2.16 Å from the defect's middle, 1.0 μB", "binding_eV": {"r²SCAN": 2.36, "HSE06": 2.58}}, "−3": {"r²SCAN at the core": "4 N + 1 Ga at 2.06–2.52 Å from the defect's middle, 0.0 μB", "r²SCAN in the perfect crystal": "4 N at 2.12–2.18 Å from the defect's middle, 0.0 μB", "binding_eV": {"r²SCAN": 2.05, "HSE06": 2.09}}}, "charge_levels": {"about": "Transitions between the charges that count, in eV above the perfect crystal's valence edge, so with no shallow, hydrogen-like ones. HSE06 has only the charges that r²SCAN makes stable, or nearly so, in or near its gap, at the core or in the crystal. The core's are given only within the window in which the clean core stays neutral, as judged by the clean array's bands and by opening a bond to trap two carriers, with like trials of one. Here it's narrowed by a deeper trap, which separate runs found by relaxing a guest's charged form without the guest.", "r²SCAN": {"crystal's_gap": 2.37, "in_the_perfect_crystal": {"+3/0": 0.08, "0/−1": 0.98, "−1/−2": 1.36, "−2/−3": 1.74}, "window": [0.16, 2.15], "at_the_core": {"+3/+1": 0.35, "+1/0": 0.93, "0/−1": 1.39, "−1/−2": 1.78, "−2/−3": 2.05}, "binding_eV_with_the_Fermi_level_at_the_window's_ends": [4.33, 2.05]}, "HSE06": {"crystal's_gap": 3.21, "in_the_perfect_crystal": {"+3/0": 0.82, "0/−1": 1.46, "−1/−2": 1.95, "−2/−3": 2.08}, "window": [0.24, 2.98], "at_the_core": {"+3/+1": 0.96, "+1/0": 1.53, "0/−1": 1.98, "−1/−3": 2.58}, "binding_eV_with_the_Fermi_level_at_the_window's_ends": [4.73, 2.09]}}, "by_place": {"about": "r²SCAN's binding at each unlike place that it relaxed, with the charge −3 there and in the perfect crystal. It leaves out 1 where the defect didn't hold that charge or the other dislocation changed, which may be lower.", "columns": ["x from the core's middle (Å)", "y", "the clean site's volume (% over the crystal's)", "nearest atoms", "binding (eV)"], "rows": [[-1.8, -0.8, 0.2, "4 N + 1 Ga at 2.06–2.52 Å from the defect's middle", 2.05], [-0.8, 1.8, 2.1, "4 N + 1 Ga at 2.14–2.59 Å from the defect's middle", 1.9], [7.5, -8.6, 0.0, "4 N at 2.13–2.17 Å from the defect's middle", 0.05, "between the dislocations"]]}, "structures_in_r²SCAN": {"about": "Of the main states. Atoms are given in Å from the middle of the defect, with z along the line, and at the core y normal to (0001). The crystal's nearest neighbours are 1.95 Å apart.", "clean_core": {"period_ang": 3.18, "in_6.37_ang_of_line": {"rings_of_3_4_5_or_7_atoms": {}, "atoms_without_their_four_usual_neighbours": {}}, "shortest_and_longest_bonds_ang": {"Ga–N": [1.9, 2.14]}, "least_and_greatest_bond_angle_deg": [91, 130]}, "at_the_core": {"ang_from_the_core's_middle": 1.7, "nearest_atoms": "2 N + 1 Ga at 1.31–1.51 Å from the defect's middle", "moment_added_to_the_cell_muB": 1.0, "atoms": ["N 1.05 -0.70 -0.33", "Ga -0.84 0.25 1.16", "N 0.84 -0.67 1.06", "N -2.10 -0.42 -0.49", "N -0.44 2.10 1.54", "N -0.35 2.20 -1.63", "Ga 2.66 0.25 -0.79", "Ga 0.60 2.73 -0.10", "Ga 0.62 -2.43 -1.38", "Ga 0.63 -2.55 1.66", "N -0.38 -3.14 0.09", "Ga -2.16 -2.37 -0.29", "N -2.20 -0.44 2.41", "N 2.47 2.15 -0.42", "Ga 2.52 0.16 2.28", "Ga -3.34 0.22 0.82"]}, "in_the_perfect_crystal": {"nearest_atoms": "4 N at 2.08–2.17 Å from the defect's middle", "ang_off_its_site": 0.0, "host_atoms_that_moved_over_0.3_bonds": 0, "moment_added_to_the_cell_muB": 2.0, "charge_correction_eV": 0.1, "atoms": ["N 0.01 2.08 0.02", "N -0.99 -0.70 -1.71", "N -1.02 -0.71 1.77", "N 2.05 -0.71 0.00", "Ga -0.90 2.54 -1.55", "Ga -0.01 0.00 -3.14", "Ga -2.72 0.00 -1.58", "Ga -0.90 2.58 1.57", "Ga 1.81 2.58 0.00", "Ga -0.92 -2.56 -1.60", "Ga -0.91 -2.61 1.57", "Ga 1.82 -2.61 -0.01", "Ga -2.77 0.02 1.57", "Ga 2.74 0.03 -1.62", "Ga 0.02 0.03 3.19", "Ga 2.75 0.03 1.62", "N -0.01 -3.24 -0.01"]}}, "notes_on_the_results": {"doubts": ["Atoms over two bonds from the defect moved by up to 0.9 Å, so the core has shifted or been rebuilt, and the value holds for one defect in each 13 Å of line."]}, "run_times": ["r²SCAN relaxation of the host alone in the dipole's cell, with a search for lower electronic states, in our DFT code (576 atoms): 417 s on 32 vCPUs (AMD EPYC).", "a search of a defect's sites and shapes, with the learned potential PET-MAD, 2 runs (576 atoms): 348 to 455 s each on 16 vCPUs (AMD EPYC).", "r²SCAN relaxation of the defect in the dipole's cell, with a search for lower electronic states, in our DFT code, 56 runs (575 atoms): 30 to 284 s each on one H100.", "relaxations with a learned potential, and not DFT, 27 runs (575 atoms): 3 to 24 s each on one shared H100.", "HSE06 single point of the defect in the dipole's cell, with a search for lower electronic states, in our DFT code, 6 runs (575 atoms): 61 to 68 s each on one H100.", "HSE06 single point of the host alone in the dipole's cell, with a search for lower electronic states, in our DFT code (576 atoms): 57 s on one H200.", "r²SCAN relaxation of carriers that the clean core traps, in the dipole's cell, with a search for lower electronic states, in our DFT code, 4 runs (576 atoms): 450 to 2,179 s each on 32 vCPUs (AMD EPYC, Intel Xeon).", "dielectric-dependent r²SCAN hybrid single point of the defect in the dipole's cell, with a search for lower electronic states, in our DFT code (575 atoms): 81 s on one H100.", "dielectric-dependent r²SCAN hybrid single point of the host alone in the dipole's cell, with a search for lower electronic states, in our DFT code (576 atoms): 71 s on one H200.", "r²SCAN relaxation of the host alone in the perfect supercell, with a search for lower electronic states, in our DFT code (576 atoms): 513 s on 32 vCPUs (AMD EPYC).", "r²SCAN relaxation of the defect in the perfect supercell, with a search for lower electronic states, in our DFT code, 16 runs (575 atoms): 30 to 263 s each on one H100.", "HSE06 single point of the defect in the perfect supercell, with a search for lower electronic states, in our DFT code, 6 runs (575 atoms): 65 to 128 s each on one H100.", "HSE06 single point of the host alone in the perfect supercell, with a search for lower electronic states, in our DFT code (576 atoms): 57 s on one H200.", "dielectric-dependent r²SCAN hybrid single point of the defect in the perfect supercell, with a search for lower electronic states, in our DFT code (575 atoms): 86 s on one H100.", "dielectric-dependent r²SCAN hybrid single point of the host alone in the perfect supercell, with a search for lower electronic states, in our DFT code (576 atoms): 70 s on one H200."]}